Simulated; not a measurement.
{"formula": "PdC10N2H10Cl4", "space_group": "C2/m", "property": "refractive index and optical absorption", "method": {"name": "r²SCAN+rVV10 by independent particles, moved to HSE06's gap, without excitons, local fields, phonons or spin–orbit coupling", "program": "dft", "known_error": "In our tests on three crystals of molecules or rare-gas atoms the refractive index was 6 to 9% too high, partly because their relaxed cells are denser than the measured ones."}, "notes": ["The onsets rest on HSE06's gap, which is too narrow in such crystals, and leave out excitons, which lower a real edge and so take back much of that error, or reverse it. In our two tests, that gap lay 0.3 and 0.4 eV above the measured edge of absorption.", "Coordinates of k are in the reciprocal axes of the conventional cell."], "caution": "Some of these results are doubtful; see the notes after them.", "structure": {"cell": {"a": 10.042, "b": 11.738, "c": 6.743, "beta": 130.19}, "sites": [["N", "4i", 0.2841, 0, 0.8389], ["H", "4i", 0.2175, 0, 0.6418], ["H", "8j", 0.0541, 0.3156, 0.6834], ["H", "8j", 0.2088, 0.3243, 0.1544], ["Pd", "2a", 0, 0, 0], ["C", "4i", 0.4553, 0, 0.3604], ["C", "8j", 0.0884, 0.3979, 0.7764], ["C", "8j", 0.1746, 0.3999, 0.0382], ["Cl", "8j", 0.1105, 0.1393, 0.3133]], "relaxed_in": "r²SCAN+rVV10", "starting_structure": "a measured one from the Crystallography Open Database"}, "values": {"refractive_index_at_long_wavelengths": 1.93, "electronic_permittivity": 3.74, "refractive_index_at_589_nm": 2.02, "refractive_index_at_589_nm_by_polarisation": {"at 9° from a": 1.68, "along b": 2.13, "nearly perpendicular to the ab plane": 2.21}, "birefringence_at_long_wavelengths": 0.45, "birefringence_at_589_nm": 0.532, "abbe_number": null, "onset_of_direct_absorption_at_1_per_μm_eV": 2.56, "onset_above_band_gap_eV": 0.07, "onset_of_direct_absorption_at_10_per_μm_eV": 4.33, "direct_absorption_at_589_nm_per_μm": 0, "efficiency_of_an_ideal_solar_cell_0.5_μm_thick_by_direct_absorption_percent": 9.7}, "ground_state": {"method": "r²SCAN+rVV10", "program": "dft", "energy_above_hull_meV_per_atom": 180, "magnetic_order": "none"}, "notes_on_the_results": {"notes": ["Every transition is moved up by 1.15 eV, which makes the least direct gap 2.52 eV, as in HSE06. The band gap in HSE06 is 2.49 eV, and without phonons nothing is absorbed between the two.", "The transition across r²SCAN+rVV10's least direct gap, at a point near k = (0.38, 0.02, −0.51), is weak: its Kane energy 2|p|²/m is 0.02 eV, as a mean over polarisations. The first transition at that point whose mean Kane energy is 1 eV or more lies 2.81 eV higher.", "Some polarisation reaches 1 per μm at 2.53 eV, and at 2.88 eV all of them do, a spread of 0.36 eV. The first polarisation lies perpendicular to the ab plane and the last at 22° from a, 66° apart. In between, the strongest absorption falls back to 1.8 per μm, at 2.71 eV.", "Up to 10 eV, the mean ε₂, smoothed by 0.1 eV, has 6 peaks, of which the lowest in energy and the most prominent are 0.65 at 3.0 eV, 4.3 at 4.9 eV, 4.2 at 5.9 eV and 2.2 at 8.7 eV.", "The mean index rises by 0.1249 from 656 to 486 nm, for an Abbe number of 8.2, which doesn't count, since the crystal absorbs at or near those wavelengths.", "Sunlight (AM1.5G) offers 6.4 mA/cm² above the band gap of 2.49 eV, of which a film 500 nm thick on a mirror, with no reflection at its front, absorbs 4.8. With only the radiative loss of a perfect absorber with that gap, a film's efficiency would be 9.7%.", "Spin–orbit coupling, which is left out, narrows the band gap by 0.07 eV, and may move the onsets by as much.", "The remaining notes are on the crystal's structure and ground state.", "In our tests on crystals of molecules, so narrow a gap in r²SCAN+rVV10 was typically 25 to 40% narrower than HSE06's."]}, "run_times": {"this_property": ["HSE06 single point with band energies (27 atoms, 48 k-points, bands at 7 k-points): 14 s on 16 vCPUs (AMD EPYC).", "r²SCAN+rVV10 single point with independent-particle optics (27 atoms, 60 k-points, 129 bands, k·p interpolation between the k-points): 34 s on 16 vCPUs (Intel Xeon).", "r²SCAN+rVV10 single point with independent-particle optics (27 atoms, 60 k-points, 1 k-point for the optics, 39 empty bands): 12 s on 16 vCPUs (Intel Xeon).", "Together these used 16 vCPU-minutes."]}}